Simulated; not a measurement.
{"formula": "Ba2BiGaO6", "space_group": "Fm-3m", "property": "phonon-limited electrical resistivity", "method": {"name": "An attempt at harmonic phonons and their coupling to the electrons by linear response in PBEsol, with spin–orbit coupling", "program": "dft", "known_error": "In our tests on 16 heavy metals it gave 0.6 to 1.3 times the measured resistivities, and typically 0.85 times."}, "notes": ["The second relaxation has no spin–orbit coupling.", "It's in PBEsol since we don't run r²SCAN's linear response with spin–orbit coupling."], "caution": "The crystal's structure or ground state is in some doubt; see the notes after the results.", "structure": {"cell": {"a": 8.225}, "sites": [["Ba", "8c", 0.25, 0.25, 0.25], ["Bi", "4a", 0, 0, 0], ["Ga", "4b", 0.5, 0.5, 0.5], ["O", "24e", 0.2562, 0, 0]], "relaxed_in": "r²SCAN", "starting_structure": "a calculated one from the Alexandria database"}, "values": {"resistivity_300K_microohm_cm": null}, "ground_state": {"method": "r²SCAN", "program": "dft", "energy_above_hull_meV_per_atom": 5, "magnetic_order": "none"}, "notes_on_the_results": {"notes": ["No value is given. In PBEsol it has an imaginary harmonic phonon, of 7.6i meV at Γ. The crystal may distort, or be held by its atoms' own motion, or the functional may be wrong. Over the three modes of that frequency, O has 100% of the atoms' mean square displacement. Of the mean square motion between O and its nearest neighbours (Bi and Ga), nearly all is across the bonds. The run stops at the first phonon past about 2.5i meV, so any that it hadn't reached may be more strongly imaginary. For the linear response, the crystal was first relaxed again in PBEsol, where its volume is 0.7% smaller.", "The remaining notes are on the crystal's structure and ground state.", "The ground state's bands, in r²SCAN, touch or overlap only slightly, and that functional can close a real gap."]}, "run_times": {"this_property": ["PBEsol single point, 2 runs (10 atoms): 6 s (4×4×4 k-mesh) and 11 s (9×9×9 k-mesh) on 4 vCPUs (Intel Xeon).", "PBEsol relaxation (10 atoms, 7×7×7 k-mesh, 5 steps): 11 s on 4 vCPUs (Intel Xeon).", "PBEsol+SOC DFPT electron–phonon coupling with its ground state, Boltzmann resistivity and Eliashberg equations, stopped early after an imaginary phonon (10 atoms, 6×6×6 k-mesh, 2×2×2 q-mesh): 4.0 min on 60 vCPUs (Intel Xeon).", "Together these used 4.0 vCPU-hours."]}}